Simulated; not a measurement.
{"material": "amorphous SiO₂/largely crystalline HfO₂ with an oxide layer of 50% Mg and 50% Ti", "family": "dipole layers between amorphous silica and largely crystalline hafnia", "design": {"dopant": "Mg", "codopant": "Ti", "share": 50}, "added_cations_1e14_per_cm2": {"Mg": 3.63, "Ti": 3.63}, "method": "Learned potentials made this structure. NEP89 quenched the two films, and PET-MAD relaxed them, and then, with every mass set to 25 u, melted the middle of the stack at 5000 K, held it at 3200 K for 4.5 ps, cooled it to 1400 K in 9 ps and then to 100 K, and relaxed it. r²SCAN at 500 eV (PAW, Γ point, dipole correction) then relaxed it for up to 12 steps, towards 0.12 eV/Å. Atoms tagged 0 stayed where the potentials put them, and those tagged 2 moved as one body. The undoped stacks' and crystalline oxides' values were calculated beforehand in the DFT code, with the same PAW files. A threshold shift is the vacuum step of a blank, which is the same stack with a layer of HfO₂, less this stack's.", "check_against_measurements": "This method missed its check: for six elements, differences between mean shifts were 0.32 V off, where 0.25 was allowed and predicting no change gives 0.44. That supports a large change's direction, and not its size. The other quantities are unchecked. Measured with Ti alone, in other stacks: about +0.25 V for 1 nm of its oxide (Maeng et al., Applied Physics Letters 96, 082905, 2010).", "limits": "There is no silicon channel, gate metal or fixed charge, and the layer was put at the interface by hand. The potentials have no explicit long-range electrostatics. PET-MAD's energies favour large dipoles more than r²SCAN's do, so it probably exaggerates differences between layers. The slab's free faces can set its gap. The melt's height is fixed by an assumed volume for each oxide, which the added thickness mostly repeats.", "note": "This is one small glass. Its step scatters from glass to glass by 0.6 to 1.2 V, depending on the layer, so only the mean of many is a prediction. A state's shares are as the DFT code divides it among the atoms, and another division would give other shares.", "zero_of_the_shifts": "The blank only adds HfO₂ to HfO₂, which should shift nothing, yet its vacuum step lies 0.26 ± 0.05 V from that of the stack with no layer, for an unknown cause. So the zero of these shifts is unsure by about that much, and those from the blank were mostly more negative than the measured ones. This layer's mean shift is negative from the blank and positive from the stack with no layer, so the calculation doesn't show which way it moves a threshold.", "threshold_shift_of_all_cells_V": {"mean": -0.203, "standard_error": 0.084, "cells": 128, "mean_from_the_stack_with_no_layer": 0.062}, "r2SCAN": {"vacuum_step_hafnia_less_silica_eV": -0.893, "slab_gap_eV": 2.929, "highest_filled_state_shares": {"Si": 0.0, "O": 0.95, "Hf": 0.05, "Ti": 0.0, "Mg": 0.0}, "lowest_empty_state_shares": {"Si": 0.02, "O": 0.22, "Hf": 0.01, "Ti": 0.75, "Mg": 0.0}, "threshold_shift_V": -1.412, "largest_force_left_eV_per_angstrom": 0.082, "dopants": {"Mg": {"effective_coordination_number": 4.67, "oxygen_bond_angstrom": 2.054, "share_of_its_oxygens_on_Si": 0.4, "share_of_its_oxygens_on_Hf": 0.53}, "Ti": {"effective_coordination_number": 3.89, "oxygen_bond_angstrom": 1.832, "share_of_its_oxygens_on_Si": 0.44, "share_of_its_oxygens_on_Hf": 0.44}}, "Si_O_Si_bridges": 39, "oxygens_on_one_Si": 18, "O_O_bonds": 0}, "structure_from_the_learned_potentials": {"cell_angstrom": [10.5, 10.5, 29.0], "elements": "Si O Si Si Si O O Si O O Si O O O O O Si O Si O O O O Si O Si Si O O O O Si O O O Si Si Si O O O Si Si Si Si O Si O O O O O O Si O O Si O O O O O O O O O Si O O Si O O Hf Hf O O O O Hf O Hf O O O O O O O Hf O O O O Hf Hf O O O Hf Hf O O Hf Hf O O O Hf O O O O O O O Hf Hf O Hf O O O O O O O O Hf O Hf O Hf Hf O O Hf O Hf O Hf O Hf Hf O O Ti Mg Mg Ti O O Ti O O O O O O Mg Mg O O Ti O", "tags": "00010100000110000111010101100011010000111011011010101100001101001110101121222121112211121121222212212221221122112221221111221112121121122122111111111111111111111111", "positions_angstrom": [[4.517, 4.554, 6.409], [3.075, 4.313, 7.102], [4.161, 9.939, 6.426], [6.844, 6.464, 11.123], [8.043, 7.101, 6.492], [4.257, 0.689, 10.449], [4.951, 3.144, 5.753], [3.866, 0.668, 8.907], [1.1, 3.578, 8.769], [8.564, 9.489, 8.858], [5.426, 1.963, 6.77], [4.989, 5.295, 14.396], [9.274, 1.378, 11.984], [9.339, 2.092, 8.497], [1.422, 2.11, 6.662], [8.844, 5.83, 5.895], [1.598, 0.598, 7.242], [0.972, 6.15, 13.788], [4.531, 1.324, 11.883], [5.837, 6.129, 9.889], [9.036, 8.365, 6.554], [2.245, 4.944, 11.798], [6.899, 2.22, 7.335], [8.054, 5.717, 18.299], [2.257, 0.732, 8.721], [4.925, 6.81, 13.694], [8.52, 9.042, 10.418], [7.51, 6.721, 7.989], [4.508, 1.939, 8.123], [8.569, 0.456, 6.6], [9.99, 8.286, 13.411], [10.126, 6.927, 14.254], [5.689, 4.797, 7.516], [2.354, 3.73, 14.116], [2.621, 10.382, 6.207], [6.006, 6.187, 8.288], [9.541, 4.578, 6.611], [8.461, 1.982, 7.116], [3.399, 6.954, 13.11], [5.139, 8.063, 14.666], [7.974, 7.53, 10.677], [9.264, 9.726, 7.39], [2.417, 3.505, 12.538], [2.006, 6.372, 12.543], [1.624, 3.633, 7.216], [1.55, 9.778, 12.878], [0.495, 8.786, 12.204], [5.227, 0.574, 5.955], [5.954, 6.85, 12.42], [0.638, 4.596, 6.352], [1.361, 2.376, 12.006], [5.017, 7.252, 7.567], [10.025, 9.261, 11.0], [0.75, 8.132, 16.657], [9.304, 4.631, 8.244], [4.519, 5.859, 5.418], [5.155, 7.275, 5.941], [0.322, 10.137, 7.435], [9.062, 6.998, 18.375], [4.121, 0.36, 13.055], [6.736, 7.377, 5.557], [9.126, 4.488, 18.507], [4.384, 8.617, 5.52], [4.37, 9.854, 8.066], [8.778, 6.079, 13.988], [9.848, 3.553, 10.71], [10.265, 2.615, 11.971], [8.979, 3.137, 6.094], [1.295, 7.471, 11.601], [10.008, 3.449, 9.129], [3.875, 2.87, 12.098], [9.974, 3.564, 13.266], [3.669, 2.922, 22.062], [1.825, 10.056, 19.732], [8.913, 1.511, 21.576], [3.672, 1.549, 23.536], [1.922, 4.04, 21.76], [7.683, 0.165, 19.396], [0.171, 2.925, 22.057], [4.985, 1.833, 18.017], [5.303, 4.01, 19.075], [10.446, 9.257, 17.477], [5.418, 1.511, 21.576], [3.667, 6.809, 23.507], [3.658, 3.12, 19.933], [1.482, 7.004, 17.583], [2.256, 1.17, 15.346], [1.924, 9.296, 21.748], [2.182, 6.571, 19.49], [5.555, 7.225, 17.318], [7.17, 4.37, 23.58], [6.707, 5.585, 19.209], [3.666, 4.367, 23.582], [0.173, 8.18, 22.028], [5.418, 5.518, 23.146], [8.918, 4.037, 21.765], [1.883, 0.909, 18.21], [3.676, 9.606, 23.566], [8.923, 0.255, 23.154], [8.329, 0.975, 15.947], [5.418, 4.037, 21.77], [0.172, 4.37, 23.575], [7.173, 8.176, 22.032], [2.864, 10.062, 14.406], [0.169, 6.809, 23.5], [5.415, 6.764, 21.554], [4.779, 2.743, 15.19], [5.425, 7.449, 19.242], [5.427, 9.294, 21.751], [1.922, 6.769, 21.55], [3.657, 0.235, 20.065], [5.375, 9.446, 18.441], [7.167, 1.552, 23.537], [0.174, 9.607, 23.566], [0.172, 1.551, 23.527], [9.051, 9.035, 19.181], [3.674, 8.177, 22.03], [7.167, 6.81, 23.508], [6.541, 4.235, 15.891], [3.412, 8.174, 19.833], [6.931, 2.747, 19.813], [0.212, 2.712, 19.94], [8.914, 6.766, 21.55], [7.176, 9.606, 23.571], [4.031, 5.732, 19.362], [1.321, 4.828, 18.803], [7.351, 2.603, 16.464], [1.921, 5.518, 23.139], [7.7, 5.557, 16.706], [7.167, 2.923, 22.063], [0.572, 8.167, 19.901], [5.77, 8.976, 16.454], [8.92, 5.517, 23.141], [4.37, 10.402, 15.94], [7.229, 8.165, 19.929], [5.425, 0.255, 23.155], [1.926, 1.513, 21.574], [8.925, 1.817, 19.408], [8.922, 9.294, 21.749], [1.925, 0.255, 23.152], [2.708, 3.113, 17.022], [1.966, 2.836, 18.914], [5.527, 0.629, 19.524], [7.582, 9.703, 16.591], [0.304, 4.316, 16.236], [0.017, 5.363, 17.534], [5.354, 3.402, 13.363], [0.752, 2.841, 14.969], [7.592, 0.789, 12.417], [7.632, 5.089, 11.503], [7.178, 3.765, 13.925], [3.924, 1.707, 16.425], [6.069, 1.865, 12.076], [10.105, 1.252, 15.16], [1.759, 8.904, 15.685], [9.494, 1.341, 17.619], [10.222, 7.129, 15.857], [7.49, 0.458, 14.098], [0.661, 0.528, 16.695], [3.519, 4.352, 15.657], [10.309, 0.057, 19.843], [5.05, 4.449, 17.179], [8.448, 4.622, 13.046], [7.444, 9.929, 11.246]]}, "structure_after_r2SCAN": {"cell_angstrom": [10.5, 10.5, 29.0], "elements": "Si O Si Si Si O O Si O O Si O O O O O Si O Si O O O O Si O Si Si O O O O Si O O O Si Si Si O O O Si Si Si Si O Si O O O O O O Si O O Si O O O O O O O O O Si O O Si O O Hf Hf O O O O Hf O Hf O O O O O O O Hf O O O O Hf Hf O O O Hf Hf O O Hf Hf O O O Hf O O O O O O O Hf Hf O Hf O O O O O O O O Hf O Hf O Hf Hf O O Hf O Hf O Hf O Hf Hf O O Ti Mg Mg Ti O O Ti O O O O O O Mg Mg O O Ti O", "tags": "00010100000110000111010101100011010000111011011010101100001101001110101121222121112211121121222212212221221122112221221111221112121121122122111111111111111111111111", "positions_angstrom": [[4.517, 4.554, 6.409], [3.075, 4.313, 7.102], [4.161, 9.939, 6.426], [6.841, 6.476, 11.128], [8.043, 7.101, 6.492], [4.268, 0.688, 10.444], [4.951, 3.144, 5.753], [3.866, 0.668, 8.907], [1.1, 3.578, 8.769], [8.564, 9.489, 8.858], [5.426, 1.963, 6.77], [4.981, 5.291, 14.418], [9.264, 1.39, 12.018], [9.339, 2.092, 8.497], [1.422, 2.11, 6.662], [8.844, 5.83, 5.895], [1.598, 0.598, 7.242], [0.959, 6.131, 13.784], [4.536, 1.331, 11.88], [5.834, 6.146, 9.888], [9.036, 8.365, 6.554], [2.22, 4.933, 11.792], [6.899, 2.22, 7.335], [8.101, 5.691, 18.281], [2.257, 0.732, 8.721], [4.911, 6.794, 13.701], [8.519, 9.061, 10.43], [7.51, 6.721, 7.989], [4.508, 1.939, 8.123], [8.569, 0.456, 6.6], [10.024, 8.305, 13.448], [10.134, 6.93, 14.271], [5.689, 4.797, 7.516], [2.376, 3.702, 14.117], [2.621, 10.382, 6.207], [6.006, 6.187, 8.288], [9.541, 4.578, 6.611], [8.461, 1.982, 7.116], [3.396, 6.928, 13.095], [5.115, 8.059, 14.663], [7.959, 7.556, 10.688], [9.264, 9.726, 7.39], [2.409, 3.498, 12.536], [1.993, 6.361, 12.543], [1.624, 3.633, 7.216], [1.592, 9.77, 12.872], [0.512, 8.792, 12.22], [5.227, 0.574, 5.955], [5.952, 6.838, 12.433], [0.638, 4.596, 6.352], [1.343, 2.372, 12.019], [5.017, 7.252, 7.567], [10.019, 9.267, 11.026], [0.845, 8.078, 16.653], [9.304, 4.631, 8.244], [4.519, 5.859, 5.418], [5.155, 7.275, 5.941], [0.322, 10.137, 7.435], [9.093, 6.98, 18.358], [4.141, 0.369, 13.058], [6.736, 7.377, 5.557], [9.182, 4.467, 18.484], [4.384, 8.617, 5.52], [4.37, 9.854, 8.066], [8.768, 6.11, 13.996], [9.842, 3.547, 10.708], [10.25, 2.627, 11.986], [8.979, 3.137, 6.094], [1.282, 7.464, 11.605], [10.008, 3.449, 9.129], [3.861, 2.865, 12.081], [9.965, 3.588, 13.272], [3.719, 2.865, 22.072], [1.869, 9.969, 19.727], [8.962, 1.454, 21.587], [3.721, 1.493, 23.546], [1.972, 3.983, 21.77], [7.722, 0.106, 19.395], [0.22, 2.868, 22.067], [5.027, 1.762, 18.023], [5.356, 3.977, 19.108], [10.586, 9.222, 17.492], [5.467, 1.454, 21.586], [3.717, 6.752, 23.517], [3.715, 3.057, 19.941], [1.546, 6.944, 17.593], [2.266, 1.108, 15.373], [1.974, 9.24, 21.758], [2.229, 6.512, 19.51], [5.596, 7.181, 17.314], [7.219, 4.313, 23.59], [6.765, 5.548, 19.201], [3.716, 4.31, 23.592], [0.222, 8.123, 22.038], [5.467, 5.461, 23.156], [8.968, 3.98, 21.775], [1.924, 0.869, 18.243], [3.725, 9.549, 23.576], [8.972, 0.198, 23.164], [8.358, 0.938, 15.948], [5.467, 3.981, 21.78], [0.221, 4.313, 23.585], [7.222, 8.119, 22.042], [2.91, 10.027, 14.42], [0.218, 6.753, 23.51], [5.465, 6.708, 21.564], [4.79, 2.722, 15.204], [5.469, 7.407, 19.24], [5.476, 9.237, 21.761], [1.971, 6.712, 21.56], [3.693, 0.175, 20.087], [5.408, 9.395, 18.446], [7.216, 1.495, 23.548], [0.223, 9.55, 23.576], [0.221, 1.494, 23.537], [9.086, 8.978, 19.192], [3.723, 8.12, 22.04], [7.216, 6.753, 23.519], [6.56, 4.206, 15.892], [3.439, 8.126, 19.827], [6.983, 2.703, 19.825], [0.251, 2.668, 19.945], [8.963, 6.709, 21.561], [7.226, 9.55, 23.581], [4.088, 5.69, 19.385], [1.382, 4.772, 18.807], [7.381, 2.57, 16.434], [1.971, 5.461, 23.149], [7.732, 5.515, 16.697], [7.216, 2.867, 22.073], [0.607, 8.093, 19.916], [5.801, 8.936, 16.462], [8.969, 5.461, 23.151], [4.403, 10.373, 15.949], [7.27, 8.113, 19.936], [5.474, 0.199, 23.165], [1.975, 1.456, 21.585], [8.97, 1.745, 19.429], [8.972, 9.238, 21.759], [1.975, 0.199, 23.162], [2.745, 3.061, 17.049], [2.012, 2.781, 18.948], [5.554, 0.57, 19.542], [7.624, 9.647, 16.588], [0.371, 4.27, 16.233], [0.083, 5.315, 17.535], [5.33, 3.393, 13.385], [0.791, 2.792, 14.967], [7.578, 0.804, 12.432], [7.654, 5.111, 11.483], [7.164, 3.79, 13.908], [3.962, 1.668, 16.45], [6.066, 1.89, 12.078], [10.121, 1.222, 15.148], [1.873, 8.765, 15.64], [9.518, 1.283, 17.624], [10.263, 7.109, 15.875], [7.466, 0.45, 14.11], [0.683, 0.521, 16.727], [3.532, 4.322, 15.69], [10.35, -0.001, 19.844], [5.097, 4.39, 17.208], [8.441, 4.65, 13.043], [7.437, 9.963, 11.232]]}, "run_times": ["melt and quench of 2 cells with the learned potential PET-MAD, 64 runs (164 atoms): 3,174 to 5,339 s each on 4 vCPUs (AMD EPYC, Intel Xeon).", "r²SCAN relaxation, 128 runs (164 atoms): 105 to 850 s each on 16 vCPUs (AMD EPYC, Intel Xeon).", "HSE06 single point, 4 runs (164 atoms): 424 to 1,184 s each on 16 vCPUs (AMD EPYC, Intel Xeon)."]}